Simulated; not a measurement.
{"material": "amorphous Si₀.₈Y₀.₂O₁.₆₃N₀.₁₈ on GaN", "family": "amorphous insulators on GaN and silicon carbide", "design": {"channel": "GaN", "host": "Si", "guest": "Y", "share": 0.2, "nitrogen": 0.1}, "what": "one periodic stack of amorphous Si₀.₈Y₀.₂O₁.₆₃N₀.₁₈ and GaN(0001), with two interfaces", "formula": "Ga120Y9H18N129O81Si36", "method": "Quenched from the melt with the learned potential PET-MAD, and partly relaxed in r²SCAN with the channel's inner planes held. The barriers use this stack's line-up, HSE06 edges for the channel, and dielectric-dependent PBE0 edges for the vibrating glass. The channel is two mirrored halves, whose backs are capped with hydrogen and face each other across a gap.", "check_against_measurements": {"summary": "Barriers for holes were compared with 18 photoemission values from three groups, mostly of simple oxides on GaN. A change of insulator within one group's values was 0.63 eV off, against 1.03 eV for predicting no change, but among the metal oxides alone it was hardly better than predicting no change. Barriers for electrons failed the same check (1.6 eV off, no better than no change), and oxynitrides, the interface's own dipole and the other properties are unchecked.", "properties": {"barrier for holes": {"bar": "missed, with an error in a change of 0.63 eV, where 0.5 was allowed and predicting no change gives 1.03", "least_change_taken_as_resolved": "0.65 eV"}}, "failed": {"barrier for electrons": "an error in a change of 1.63 eV, against a bar of 0.50 and 1.60 for predicting no change"}}, "known_limit": "Against 12 measured cases on GaN and SiC, ten of this method's conduction edges were within about 0.8 eV, as often high as low. MgO's was about 3 eV too low, and that of an oxide of Al and Ti 1.5 eV too high. So a change in the barrier for electrons between insulators was no better than predicting none.", "caveats": ["By our own rule, a cell is partly crystallised if its cations' strongest Bragg peak is over half a perfect crystal's. Glassy ones have 0.15 to 0.4 of it, and some lie between.", "The hybrid's gaps of these glasses can miss those of real films by about 2 eV either way. Silica's is 9.9 eV against a measured 8.9 (Afanas'ev and Stesmans, 2000), and MgO's barriers on GaN are 2.3 eV for holes and 0.1 for electrons, against a measured 1.2 and 2.8 (Supardan and colleagues, 2019)."], "against_photoemission": "This very pair wasn't compared. In the check's SiO₂ on GaN, the barrier for holes is within 0.1 eV of the median of 2 series of measurements (whose values span 1.2 eV). Nitrogen moves the valence edge, and this design may miss by another amount.", "quench_ps": 13.8, "partly_crystallised": false, "strongest_bragg_peak_of_the_cations": 0.198, "barriers_ev": {"electrons": 3.042, "holes": 1.361}, "r2scan_gap_at_one_k_point_ev": 1.624, "largest_force_left_ev_angstrom": 0.093, "structure_from_learned_potential": {"lattice_angstrom": [[9.567, 5.524, 0.0], [-9.567, 5.524, 0.0], [0.0, 0.0, 48.228]], "sites_fractional": [["Ga", 0.999, 0.5005, 0.5801], ["Ga", 0.1684, 0.835, 0.5809], ["Ga", 0.0001, 0.0042, 0.5839], ["Ga", 0.1674, 0.3318, 0.5832], ["Ga", 0.333, 0.6659, 0.5815], ["Ga", 0.3378, 0.1737, 0.5805], ["Ga", 0.5054, 0.5053, 0.5796], ["Ga", 0.6648, 0.8316, 0.583], ["Ga", 0.4957, 0.998, 0.5824], ["Ga", 0.6649, 0.3345, 0.5775], ["Ga", 0.8349, 0.6708, 0.58], ["Ga", 0.829, 0.1658, 0.581], ["N", 0.1649, 0.665, 0.5681], ["N", 0.3345, 0.0043, 0.5684], ["N", 0.1675, 0.1671, 0.5687], ["N", 0.3336, 0.4981, 0.5691], ["N", 0.4985, 0.8341, 0.5687], ["N", 0.5029, 0.3389, 0.5663], ["N", 0.6681, 0.6699, 0.5666], ["N", 0.832, 0.0009, 0.5693], ["N", 0.6611, 0.1643, 0.5679], ["N", 0.8337, 0.5015, 0.5676], ["N", 0.0033, 0.8393, 0.5691], ["N", 0.9996, 0.3328, 0.5691], ["Ga", 0.1667, 0.6665, 0.5277], ["Ga", 0.3341, 0.0008, 0.5279], ["Ga", 0.1662, 0.1663, 0.5283], ["Ga", 0.333, 0.4993, 0.5282], ["Ga", 0.5004, 0.8335, 0.5283], ["Ga", 0.4999, 0.3341, 0.5266], ["Ga", 0.6667, 0.6675, 0.5272], ["Ga", 0.8332, 0.9994, 0.5286], ["Ga", 0.6655, 0.1652, 0.5274], ["Ga", 0.8338, 0.5009, 0.5271], ["Ga", 0.0009, 0.8353, 0.5283], ["Ga", 0.0003, 0.3329, 0.5281], ["N", 0.0, 0.5, 0.5147], ["N", 0.1667, 0.8333, 0.5147], ["N", 0.0, 0.0, 0.5147], ["N", 0.1667, 0.3333, 0.5147], ["N", 0.3333, 0.6667, 0.5147], ["N", 0.3333, 0.1667, 0.5147], ["N", 0.5, 0.5, 0.5147], ["N", 0.6667, 0.8333, 0.5147], ["N", 0.5, 0.0, 0.5147], ["N", 0.6667, 0.3333, 0.5147], ["N", 0.8333, 0.6667, 0.5147], ["N", 0.8333, 0.1667, 0.5147], ["Ga", 0.0, 0.5, 0.4741], ["Ga", 0.1667, 0.8333, 0.4741], ["Ga", 0.0, 0.0, 0.4741], ["Ga", 0.1667, 0.3333, 0.4741], ["Ga", 0.3333, 0.6667, 0.4741], ["Ga", 0.3333, 0.1667, 0.4741], ["Ga", 0.5, 0.5, 0.4741], ["Ga", 0.6667, 0.8333, 0.4741], ["Ga", 0.5, 0.0, 0.4741], ["Ga", 0.6667, 0.3333, 0.4741], ["Ga", 0.8333, 0.6667, 0.4741], ["Ga", 0.8333, 0.1667, 0.4741], ["N", 0.1667, 0.6667, 0.4608], ["N", 0.3333, 1.0, 0.4608], ["N", 0.1667, 0.1667, 0.4608], ["N", 0.3333, 0.5, 0.4608], ["N", 0.5, 0.8333, 0.4608], ["N", 0.5, 0.3333, 0.4608], ["N", 0.6667, 0.6667, 0.4608], ["N", 0.8333, 1.0, 0.4608], ["N", 0.6667, 0.1667, 0.4608], ["N", 0.8333, 0.5, 0.4608], ["N", 0.0, 0.8333, 0.4608], ["N", 1.0, 0.3333, 0.4608], ["Ga", 0.1667, 0.6667, 0.4202], ["Ga", 0.3333, 1.0, 0.4202], ["Ga", 0.1667, 0.1667, 0.4202], ["Ga", 0.3333, 0.5, 0.4202], ["Ga", 0.5, 0.8333, 0.4202], ["Ga", 0.5, 0.3333, 0.4202], ["Ga", 0.6667, 0.6667, 0.4202], ["Ga", 0.8333, 1.0, 0.4202], ["Ga", 0.6667, 0.1667, 0.4202], ["Ga", 0.8333, 0.5, 0.4202], ["Ga", 0.0, 0.8333, 0.4202], ["Ga", 1.0, 0.3333, 0.4202], ["N", 0.0, 0.5, 0.4069], ["N", 0.1667, 0.8333, 0.4069], ["N", 0.0, 0.0, 0.4069], ["N", 0.1667, 0.3333, 0.4069], ["N", 0.3333, 0.6667, 0.4069], ["N", 0.3333, 0.1667, 0.4069], ["N", 0.5, 0.5, 0.4069], ["N", 0.6667, 0.8333, 0.4069], ["N", 0.5, 0.0, 0.4069], ["N", 0.6667, 0.3333, 0.4069], ["N", 0.8333, 0.6667, 0.4069], ["N", 0.8333, 0.1667, 0.4069], ["Ga", 0.0, 0.5, 0.3664], ["Ga", 0.1667, 0.8333, 0.3664], ["Ga", 0.0, 0.0, 0.3664], ["Ga", 0.1667, 0.3333, 0.3664], ["Ga", 0.3333, 0.6667, 0.3664], ["Ga", 0.3333, 0.1667, 0.3664], ["Ga", 0.5, 0.5, 0.3664], ["Ga", 0.6667, 0.8333, 0.3664], ["Ga", 0.5, 0.0, 0.3664], ["Ga", 0.6667, 0.3333, 0.3664], ["Ga", 0.8333, 0.6667, 0.3664], ["Ga", 0.8333, 0.1667, 0.3664], ["N", 0.1667, 0.6667, 0.3531], ["N", 0.3333, 1.0, 0.3531], ["N", 0.1667, 0.1667, 0.3531], ["N", 0.3333, 0.5, 0.3531], ["N", 0.5, 0.8333, 0.3531], ["N", 0.5, 0.3333, 0.3531], ["N", 0.6667, 0.6667, 0.3531], ["N", 0.8333, 1.0, 0.3531], ["N", 0.6667, 0.1667, 0.3531], ["N", 0.8333, 0.5, 0.3531], ["N", 0.0, 0.8333, 0.3531], ["N", 1.0, 0.3333, 0.3531], ["H", 0.3333, 1.0, 0.3319], ["H", 0.1667, 0.1667, 0.3319], ["H", 0.3333, 0.5, 0.3319], ["H", 0.5, 0.8333, 0.3319], ["H", 0.6667, 0.6667, 0.3319], ["H", 0.6667, 0.1667, 0.3319], ["H", 0.8333, 0.5, 0.3319], ["H", 0.0, 0.8333, 0.3319], ["H", 1.0, 0.3333, 0.3319], ["Ga", 0.0004, 0.4972, 0.9989], ["Ga", 0.1649, 0.8347, 0.0018], ["Ga", 0.9975, 0.9971, 0.9989], ["Ga", 0.1627, 0.3272, 0.0002], ["Ga", 0.3343, 0.6705, 0.9979], ["Ga", 0.3329, 0.1707, 0.9998], ["Ga", 0.5033, 0.5184, 0.9991], ["Ga", 0.6556, 0.8111, 0.9977], ["Ga", 0.5107, 0.006, 0.0001], ["Ga", 0.6647, 0.3351, 0.0004], ["Ga", 0.835, 0.6689, 0.0027], ["Ga", 0.837, 0.1679, 0.0019], ["N", 0.1658, 0.6667, 0.013], ["N", 0.3384, 0.0019, 0.0113], ["N", 0.1631, 0.1624, 0.0145], ["N", 0.3276, 0.5006, 0.0119], ["N", 0.5004, 0.8342, 0.0121], ["N", 0.4992, 0.3426, 0.0116], ["N", 0.6705, 0.6649, 0.0164], ["N", 0.825, 0.9903, 0.0109], ["N", 0.6683, 0.1699, 0.0148], ["N", 0.8356, 0.4998, 0.0125], ["N", 0.0029, 0.8366, 0.0149], ["N", 0.0027, 0.336, 0.0142], ["Ga", 0.1666, 0.666, 0.0535], ["Ga", 0.3344, 0.0006, 0.0533], ["Ga", 0.1658, 0.1658, 0.054], ["Ga", 0.3323, 0.5, 0.0531], ["Ga", 0.5003, 0.8332, 0.0531], ["Ga", 0.5001, 0.3354, 0.053], ["Ga", 0.6668, 0.6666, 0.0552], ["Ga", 0.832, 0.9974, 0.0527], ["Ga", 0.6668, 0.167, 0.0544], ["Ga", 0.8341, 0.4997, 0.0535], ["Ga", 0.0005, 0.8345, 0.0546], ["Ga", 0.0011, 0.3344, 0.0541], ["N", 0.0, 0.5, 0.0671], ["N", 0.1667, 0.8333, 0.0671], ["N", 0.0, 0.0, 0.0671], ["N", 0.1667, 0.3333, 0.0671], ["N", 0.3333, 0.6667, 0.0671], ["N", 0.3333, 0.1667, 0.0671], ["N", 0.5, 0.5, 0.0671], ["N", 0.6667, 0.8333, 0.0671], ["N", 0.5, 0.0, 0.0671], ["N", 0.6667, 0.3333, 0.0671], ["N", 0.8333, 0.6667, 0.0671], ["N", 0.8333, 0.1667, 0.0671], ["Ga", 0.0, 0.5, 0.1077], ["Ga", 0.1667, 0.8333, 0.1077], ["Ga", 0.0, 0.0, 0.1077], ["Ga", 0.1667, 0.3333, 0.1077], ["Ga", 0.3333, 0.6667, 0.1077], ["Ga", 0.3333, 0.1667, 0.1077], ["Ga", 0.5, 0.5, 0.1077], ["Ga", 0.6667, 0.8333, 0.1077], ["Ga", 0.5, 0.0, 0.1077], ["Ga", 0.6667, 0.3333, 0.1077], ["Ga", 0.8333, 0.6667, 0.1077], ["Ga", 0.8333, 0.1667, 0.1077], ["N", 0.1667, 0.6667, 0.121], ["N", 0.3333, 1.0, 0.121], ["N", 0.1667, 0.1667, 0.121], ["N", 0.3333, 0.5, 0.121], ["N", 0.5, 0.8333, 0.121], ["N", 0.5, 0.3333, 0.121], ["N", 0.6667, 0.6667, 0.121], ["N", 0.8333, 1.0, 0.121], ["N", 0.6667, 0.1667, 0.121], ["N", 0.8333, 0.5, 0.121], ["N", 0.0, 0.8333, 0.121], ["N", 1.0, 0.3333, 0.121], ["Ga", 0.1667, 0.6667, 0.1616], ["Ga", 0.3333, 1.0, 0.1616], ["Ga", 0.1667, 0.1667, 0.1616], ["Ga", 0.3333, 0.5, 0.1616], ["Ga", 0.5, 0.8333, 0.1616], ["Ga", 0.5, 0.3333, 0.1616], ["Ga", 0.6667, 0.6667, 0.1616], ["Ga", 0.8333, 1.0, 0.1616], ["Ga", 0.6667, 0.1667, 0.1616], ["Ga", 0.8333, 0.5, 0.1616], ["Ga", 0.0, 0.8333, 0.1616], ["Ga", 1.0, 0.3333, 0.1616], ["N", 0.0, 0.5, 0.1748], ["N", 0.1667, 0.8333, 0.1748], ["N", 0.0, 0.0, 0.1748], ["N", 0.1667, 0.3333, 0.1748], ["N", 0.3333, 0.6667, 0.1748], ["N", 0.3333, 0.1667, 0.1748], ["N", 0.5, 0.5, 0.1748], ["N", 0.6667, 0.8333, 0.1748], ["N", 0.5, 0.0, 0.1748], ["N", 0.6667, 0.3333, 0.1748], ["N", 0.8333, 0.6667, 0.1748], ["N", 0.8333, 0.1667, 0.1748], ["Ga", 0.0, 0.5, 0.2154], ["Ga", 0.1667, 0.8333, 0.2154], ["Ga", 0.0, 0.0, 0.2154], ["Ga", 0.1667, 0.3333, 0.2154], ["Ga", 0.3333, 0.6667, 0.2154], ["Ga", 0.3333, 0.1667, 0.2154], ["Ga", 0.5, 0.5, 0.2154], ["Ga", 0.6667, 0.8333, 0.2154], ["Ga", 0.5, 0.0, 0.2154], ["Ga", 0.6667, 0.3333, 0.2154], ["Ga", 0.8333, 0.6667, 0.2154], ["Ga", 0.8333, 0.1667, 0.2154], ["N", 0.1667, 0.6667, 0.2287], ["N", 0.3333, 1.0, 0.2287], ["N", 0.1667, 0.1667, 0.2287], ["N", 0.3333, 0.5, 0.2287], ["N", 0.5, 0.8333, 0.2287], ["N", 0.5, 0.3333, 0.2287], ["N", 0.6667, 0.6667, 0.2287], ["N", 0.8333, 1.0, 0.2287], ["N", 0.6667, 0.1667, 0.2287], ["N", 0.8333, 0.5, 0.2287], ["N", 0.0, 0.8333, 0.2287], ["N", 1.0, 0.3333, 0.2287], ["H", 0.3333, 1.0, 0.2498], ["H", 0.1667, 0.1667, 0.2498], ["H", 0.3333, 0.5, 0.2498], ["H", 0.5, 0.8333, 0.2498], ["H", 0.6667, 0.6667, 0.2498], ["H", 0.6667, 0.1667, 0.2498], ["H", 0.8333, 0.5, 0.2498], ["H", 0.0, 0.8333, 0.2498], ["H", 1.0, 0.3333, 0.2498], ["O", 0.5154, 0.033, 0.8959], ["Si", 0.1678, 0.1155, 0.8044], ["N", 0.7423, 0.3889, 0.8344], ["O", 0.0044, 0.038, 0.6214], ["O", 0.7099, 0.6807, 0.664], ["O", 0.7871, 0.1796, 0.6184], ["Si", 0.3244, 0.5958, 0.7413], ["Si", 0.436, 0.1199, 0.7192], ["O", 0.8516, 0.3975, 0.7486], ["O", 0.8344, 0.7121, 0.9663], ["O", 0.4165, 0.6679, 0.8658], ["O", 0.4049, 0.1184, 0.7527], ["O", 0.4287, 0.97, 0.7111], ["O", 0.5588, 0.5081, 0.6187], ["Si", 0.3334, 0.0595, 0.8476], ["O", 0.2996, 0.7258, 0.9613], ["Si", 0.7964, 0.3172, 0.6314], ["Y", 0.4652, 0.8688, 0.9312], ["O", 0.433, 0.638, 0.9172], ["O", 0.5492, 0.8614, 0.828], ["O", 0.8837, 0.6254, 0.703], ["Si", 0.8038, 0.6434, 0.9031], ["Si", 0.2581, 0.7143, 0.7902], ["O", 0.6624, 0.3342, 0.6201], ["N", 0.539, 0.6651, 0.969], ["O", 0.9781, 0.1972, 0.6625], ["O", 0.4968, 0.3817, 0.7489], ["O", 0.3473, 0.9336, 0.831], ["O", 0.4369, 0.2154, 0.9066], ["O", 0.2164, 0.089, 0.834], ["O", 0.9327, 0.2724, 0.7119], ["O", 0.0999, 0.7917, 0.9618], ["O", 0.7846, 0.6684, 0.8712], ["N", 0.2874, 0.6548, 0.8202], ["Si", 0.0184, 0.8027, 0.7862], ["O", 0.2915, 0.2321, 0.7853], ["Si", 0.9996, 0.5176, 0.653], ["O", 0.1965, 0.8271, 0.6177], ["O", 0.9583, 0.3507, 0.8174], ["O", 0.316, 0.6451, 0.6185], ["Si", 0.709, 0.1987, 0.9523], ["O", 0.5776, 0.2514, 0.7106], ["Si", 0.9704, 0.8247, 0.9498], ["O", 0.0155, 0.6669, 0.658], ["Y", 0.6055, 0.9054, 0.7391], ["O", 0.512, 0.3571, 0.6643], ["O", 0.8255, 0.6774, 0.6173], ["O", 0.8971, 0.7296, 0.8082], ["Si", 0.6719, 0.7159, 0.694], ["O", 0.6018, 0.109, 0.8095], ["O", 0.6692, 0.6362, 0.9193], ["O", 0.6587, 0.3045, 0.9631], ["O", 0.9435, 0.7772, 0.9173], ["N", 0.6533, 0.7992, 0.6208], ["Si", 0.8714, 0.2274, 0.6808], ["O", 0.5517, 0.3036, 0.7942], ["O", 0.0658, 0.1826, 0.8103], ["Si", 0.3766, 0.0418, 0.904], ["Si", 0.4835, 0.9461, 0.813], ["Si", 0.5981, 0.2492, 0.8217], ["O", 0.8104, 0.4978, 0.9053], ["O", 0.6821, 0.6129, 0.754], ["Si", 0.3046, 0.6218, 0.6512], ["O", 0.7535, 0.2313, 0.92], ["O", 0.3767, 0.4128, 0.8875], ["Si", 0.001, 0.268, 0.7976], ["Si", 0.3465, 0.5431, 0.8894], ["O", 0.7668, 0.8878, 0.761], ["Si", 0.076, 0.1773, 0.6402], ["Si", 0.4493, 0.6881, 0.8313], ["Y", 0.6091, 0.9208, 0.6527], ["O", 0.0312, 0.5247, 0.9594], ["O", 0.3497, 0.7142, 0.718], ["Si", 0.8052, 0.7786, 0.7483], ["O", 0.5322, 0.6109, 0.8228], ["Si", 0.1455, 0.682, 0.948], ["O", 0.3892, 0.2283, 0.6165], ["Si", 0.2054, 0.0415, 0.6761], ["Si", 0.4324, 0.2537, 0.7708], ["Si", 0.5081, 0.5357, 0.742], ["Y", 0.9737, 0.4268, 0.9132], ["Si", 0.1583, 0.1539, 0.9516], ["O", 0.1898, 0.1696, 0.6625], ["N", 0.858, 0.3635, 0.6643], ["O", 0.1412, 0.5203, 0.6603], ["O", 0.9774, 0.2597, 0.7657], ["Y", 0.6604, 0.2805, 0.8844], ["O", 0.2243, 0.6033, 0.7647], ["O", 0.2992, 0.1201, 0.7038], ["O", 0.2679, 0.9807, 0.8773], ["N", 0.3531, 0.795, 0.6635], ["Y", 0.2077, 0.6977, 0.8627], ["O", 0.388, 0.5544, 0.6643], ["Si", 0.6928, 0.6786, 0.6307], ["O", 0.4432, 0.4226, 0.9385], ["O", 0.1349, 0.7535, 0.7885], ["Y", 0.7276, 0.4563, 0.7262], ["O", 0.1554, 0.3148, 0.6209], ["O", 0.7192, 0.1184, 0.7456], ["O", 0.803, 0.8011, 0.7145], ["O", 0.9437, 0.466, 0.6192], ["O", 0.4754, 0.9749, 0.6217], ["O", 0.1364, 0.2796, 0.9634], ["O", 0.8807, 0.3267, 0.8714], ["O", 0.3013, 0.1625, 0.9628], ["Y", 0.3574, 0.3806, 0.6884], ["O", 0.4897, 0.6711, 0.7541], ["O", 0.162, 0.7759, 0.7035], ["Si", 0.3242, 0.8974, 0.6386], ["O", 0.8491, 0.2144, 0.9656], ["Si", 0.3623, 0.31, 0.9138], ["N", 0.3256, 0.4541, 0.7306], ["O", 0.3079, 0.008, 0.658], ["O", 0.1984, 0.1979, 0.9185], ["O", 0.3171, 0.9407, 0.9298], ["O", 0.4129, 0.8657, 0.7831], ["Si", 0.8619, 0.2621, 0.7427], ["Si", 0.9006, 0.4142, 0.8431], ["Si", 0.3194, 0.8137, 0.6985], ["O", 0.1843, 0.4975, 0.8873], ["O", 0.6026, 0.8141, 0.6929], ["O", 0.0114, 0.5762, 0.8476], ["O", 0.0954, 0.9729, 0.7879], ["O", 0.9492, 0.7786, 0.7552], ["N", 0.019, 0.9912, 0.9587], ["N", 0.4888, 0.2011, 0.8488], ["Si", 0.5207, 0.3504, 0.6323], ["O", 0.0535, 0.9025, 0.6802], ["O", 0.5714, 0.5588, 0.7082], ["Y", 0.721, 0.5961, 0.831], ["Si", 0.5327, 0.5948, 0.9378], ["Si", 0.0171, 0.741, 0.6877], ["O", 0.138, 0.6655, 0.9148], ["O", 0.7197, 0.0953, 0.6782], ["O", 0.5811, 0.0339, 0.9609]]}, "structure_after_r2scan": {"lattice_angstrom": [[9.567, 5.524, 0.0], [-9.567, 5.524, 0.0], [0.0, 0.0, 48.228]], "sites_fractional": [["Ga", 0.9991, 0.4996, 0.5806], ["Ga", 0.1682, 0.8339, 0.5811], ["Ga", 0.0011, 0.0039, 0.5841], ["Ga", 0.1681, 0.3315, 0.5834], ["Ga", 0.3327, 0.6644, 0.5818], ["Ga", 0.3378, 0.1731, 0.5808], ["Ga", 0.5056, 0.5042, 0.5798], ["Ga", 0.6647, 0.8301, 0.5835], ["Ga", 0.4955, 0.9972, 0.5823], ["Ga", 0.6652, 0.3341, 0.5781], ["Ga", 0.8357, 0.6705, 0.5798], ["Ga", 0.8286, 0.1643, 0.5816], ["N", 0.1647, 0.6638, 0.5682], ["N", 0.3344, 0.0037, 0.5685], ["N", 0.1681, 0.167, 0.5687], ["N", 0.3342, 0.4973, 0.5691], ["N", 0.4985, 0.8331, 0.5689], ["N", 0.5038, 0.3383, 0.5665], ["N", 0.668, 0.6691, 0.5667], ["N", 0.8322, 0.0003, 0.5696], ["N", 0.662, 0.1645, 0.5682], ["N", 0.8341, 0.5004, 0.5678], ["N", 0.0039, 0.8393, 0.5689], ["N", 0.9991, 0.3317, 0.5695], ["Ga", 0.1666, 0.6664, 0.5278], ["Ga", 0.3339, 0.0007, 0.528], ["Ga", 0.1663, 0.1664, 0.5284], ["Ga", 0.333, 0.4992, 0.5282], ["Ga", 0.5003, 0.8333, 0.5284], ["Ga", 0.5, 0.3341, 0.5267], ["Ga", 0.6666, 0.6675, 0.5272], ["Ga", 0.8331, 0.9993, 0.5287], ["Ga", 0.6656, 0.1652, 0.5276], ["Ga", 0.8339, 0.5007, 0.5272], ["Ga", 0.0011, 0.8354, 0.5283], ["Ga", 0.0003, 0.3328, 0.5284], ["N", 0.0, 0.5, 0.5147], ["N", 0.1667, 0.8333, 0.5147], ["N", 0.0, 0.0, 0.5147], ["N", 0.1667, 0.3333, 0.5147], ["N", 0.3333, 0.6667, 0.5147], ["N", 0.3333, 0.1667, 0.5147], ["N", 0.5, 0.5, 0.5147], ["N", 0.6667, 0.8333, 0.5147], ["N", 0.5, 0.0, 0.5147], ["N", 0.6667, 0.3333, 0.5147], ["N", 0.8333, 0.6667, 0.5147], ["N", 0.8333, 0.1667, 0.5147], ["Ga", 0.0, 0.5, 0.4741], ["Ga", 0.1667, 0.8333, 0.4741], ["Ga", 0.0, 0.0, 0.4741], ["Ga", 0.1667, 0.3333, 0.4741], ["Ga", 0.3333, 0.6667, 0.4741], ["Ga", 0.3333, 0.1667, 0.4741], ["Ga", 0.5, 0.5, 0.4741], ["Ga", 0.6667, 0.8333, 0.4741], ["Ga", 0.5, 0.0, 0.4741], ["Ga", 0.6667, 0.3333, 0.4741], ["Ga", 0.8333, 0.6667, 0.4741], ["Ga", 0.8333, 0.1667, 0.4741], ["N", 0.1667, 0.6667, 0.4608], ["N", 0.3333, 1.0, 0.4608], ["N", 0.1667, 0.1667, 0.4608], ["N", 0.3333, 0.5, 0.4608], ["N", 0.5, 0.8333, 0.4608], ["N", 0.5, 0.3333, 0.4608], ["N", 0.6667, 0.6667, 0.4608], ["N", 0.8333, 1.0, 0.4608], ["N", 0.6667, 0.1667, 0.4608], ["N", 0.8333, 0.5, 0.4608], ["N", 0.0, 0.8333, 0.4608], ["N", 1.0, 0.3333, 0.4608], ["Ga", 0.1667, 0.6667, 0.4202], ["Ga", 0.3333, 1.0, 0.4202], ["Ga", 0.1667, 0.1667, 0.4202], ["Ga", 0.3333, 0.5, 0.4202], ["Ga", 0.5, 0.8333, 0.4202], ["Ga", 0.5, 0.3333, 0.4202], ["Ga", 0.6667, 0.6667, 0.4202], ["Ga", 0.8333, 1.0, 0.4202], ["Ga", 0.6667, 0.1667, 0.4202], ["Ga", 0.8333, 0.5, 0.4202], ["Ga", 0.0, 0.8333, 0.4202], ["Ga", 1.0, 0.3333, 0.4202], ["N", 0.0, 0.5, 0.4069], ["N", 0.1667, 0.8333, 0.4069], ["N", 0.0, 0.0, 0.4069], ["N", 0.1667, 0.3333, 0.4069], ["N", 0.3333, 0.6667, 0.4069], ["N", 0.3333, 0.1667, 0.4069], ["N", 0.5, 0.5, 0.4069], ["N", 0.6667, 0.8333, 0.4069], ["N", 0.5, 0.0, 0.4069], ["N", 0.6667, 0.3333, 0.4069], ["N", 0.8333, 0.6667, 0.4069], ["N", 0.8333, 0.1667, 0.4069], ["Ga", 0.0, 0.5, 0.3664], ["Ga", 0.1667, 0.8333, 0.3664], ["Ga", 0.0, 0.0, 0.3664], ["Ga", 0.1667, 0.3333, 0.3664], ["Ga", 0.3333, 0.6667, 0.3664], ["Ga", 0.3333, 0.1667, 0.3664], ["Ga", 0.5, 0.5, 0.3664], ["Ga", 0.6667, 0.8333, 0.3664], ["Ga", 0.5, 0.0, 0.3664], ["Ga", 0.6667, 0.3333, 0.3664], ["Ga", 0.8333, 0.6667, 0.3664], ["Ga", 0.8333, 0.1667, 0.3664], ["N", 0.1667, 0.6667, 0.3531], ["N", 0.3333, 1.0, 0.3531], ["N", 0.1667, 0.1667, 0.3531], ["N", 0.3333, 0.5, 0.3531], ["N", 0.5, 0.8333, 0.3531], ["N", 0.5, 0.3333, 0.3531], ["N", 0.6667, 0.6667, 0.3531], ["N", 0.8333, 1.0, 0.3531], ["N", 0.6667, 0.1667, 0.3531], ["N", 0.8333, 0.5, 0.3531], ["N", 0.0, 0.8333, 0.3531], ["N", 1.0, 0.3333, 0.3531], ["H", 0.3333, 1.0, 0.3319], ["H", 0.1667, 0.1667, 0.3319], ["H", 0.3333, 0.5, 0.3319], ["H", 0.5, 0.8333, 0.3319], ["H", 0.6667, 0.6667, 0.3319], ["H", 0.6667, 0.1667, 0.3319], ["H", 0.8333, 0.5, 0.3319], ["H", 0.0, 0.8333, 0.3319], ["H", 1.0, 0.3333, 0.3319], ["Ga", 0.0012, 0.497, 0.9989], ["Ga", 0.1653, 0.8342, 0.0017], ["Ga", 0.9988, 0.9969, 0.999], ["Ga", 0.1633, 0.3268, 0.0002], ["Ga", 0.3348, 0.6706, 0.9982], ["Ga", 0.3337, 0.1703, 0.0], ["Ga", 0.5042, 0.5183, 0.9989], ["Ga", 0.6562, 0.8111, 0.9977], ["Ga", 0.5115, 0.0051, 0.9998], ["Ga", 0.6652, 0.334, 0.0005], ["Ga", 0.8353, 0.6687, 0.0028], ["Ga", 0.8372, 0.1674, 0.0022], ["N", 0.1661, 0.6667, 0.0131], ["N", 0.3391, 0.0012, 0.0114], ["N", 0.1638, 0.1621, 0.0146], ["N", 0.3285, 0.5005, 0.0119], ["N", 0.5011, 0.8338, 0.0123], ["N", 0.5, 0.3422, 0.0117], ["N", 0.6709, 0.6647, 0.0165], ["N", 0.8265, 0.9904, 0.0111], ["N", 0.6686, 0.1688, 0.015], ["N", 0.8363, 0.4995, 0.0125], ["N", 0.0037, 0.8364, 0.015], ["N", 0.0036, 0.336, 0.0142], ["Ga", 0.1665, 0.666, 0.0535], ["Ga", 0.3346, 0.0004, 0.0532], ["Ga", 0.1657, 0.1658, 0.054], ["Ga", 0.3324, 0.4999, 0.053], ["Ga", 0.5004, 0.8333, 0.0531], ["Ga", 0.5001, 0.3356, 0.0529], ["Ga", 0.6668, 0.6666, 0.0552], ["Ga", 0.8319, 0.9971, 0.0527], ["Ga", 0.6666, 0.1668, 0.0544], ["Ga", 0.8341, 0.4997, 0.0534], ["Ga", 0.0005, 0.8345, 0.0545], ["Ga", 0.0012, 0.3345, 0.0541], ["N", 0.0, 0.5, 0.0671], ["N", 0.1667, 0.8333, 0.0671], ["N", 0.0, 0.0, 0.0671], ["N", 0.1667, 0.3333, 0.0671], ["N", 0.3333, 0.6667, 0.0671], ["N", 0.3333, 0.1667, 0.0671], ["N", 0.5, 0.5, 0.0671], ["N", 0.6667, 0.8333, 0.0671], ["N", 0.5, 0.0, 0.0671], ["N", 0.6667, 0.3333, 0.0671], ["N", 0.8333, 0.6667, 0.0671], ["N", 0.8333, 0.1667, 0.0671], ["Ga", 0.0, 0.5, 0.1077], ["Ga", 0.1667, 0.8333, 0.1077], ["Ga", 0.0, 0.0, 0.1077], ["Ga", 0.1667, 0.3333, 0.1077], ["Ga", 0.3333, 0.6667, 0.1077], ["Ga", 0.3333, 0.1667, 0.1077], ["Ga", 0.5, 0.5, 0.1077], ["Ga", 0.6667, 0.8333, 0.1077], ["Ga", 0.5, 0.0, 0.1077], ["Ga", 0.6667, 0.3333, 0.1077], ["Ga", 0.8333, 0.6667, 0.1077], ["Ga", 0.8333, 0.1667, 0.1077], ["N", 0.1667, 0.6667, 0.121], ["N", 0.3333, 1.0, 0.121], ["N", 0.1667, 0.1667, 0.121], ["N", 0.3333, 0.5, 0.121], ["N", 0.5, 0.8333, 0.121], ["N", 0.5, 0.3333, 0.121], ["N", 0.6667, 0.6667, 0.121], ["N", 0.8333, 1.0, 0.121], ["N", 0.6667, 0.1667, 0.121], ["N", 0.8333, 0.5, 0.121], ["N", 0.0, 0.8333, 0.121], ["N", 1.0, 0.3333, 0.121], ["Ga", 0.1667, 0.6667, 0.1616], ["Ga", 0.3333, 1.0, 0.1616], ["Ga", 0.1667, 0.1667, 0.1616], ["Ga", 0.3333, 0.5, 0.1616], ["Ga", 0.5, 0.8333, 0.1616], ["Ga", 0.5, 0.3333, 0.1616], ["Ga", 0.6667, 0.6667, 0.1616], ["Ga", 0.8333, 1.0, 0.1616], ["Ga", 0.6667, 0.1667, 0.1616], ["Ga", 0.8333, 0.5, 0.1616], ["Ga", 0.0, 0.8333, 0.1616], ["Ga", 1.0, 0.3333, 0.1616], ["N", 0.0, 0.5, 0.1748], ["N", 0.1667, 0.8333, 0.1748], ["N", 0.0, 0.0, 0.1748], ["N", 0.1667, 0.3333, 0.1748], ["N", 0.3333, 0.6667, 0.1748], ["N", 0.3333, 0.1667, 0.1748], ["N", 0.5, 0.5, 0.1748], ["N", 0.6667, 0.8333, 0.1748], ["N", 0.5, 0.0, 0.1748], ["N", 0.6667, 0.3333, 0.1748], ["N", 0.8333, 0.6667, 0.1748], ["N", 0.8333, 0.1667, 0.1748], ["Ga", 0.0, 0.5, 0.2154], ["Ga", 0.1667, 0.8333, 0.2154], ["Ga", 0.0, 0.0, 0.2154], ["Ga", 0.1667, 0.3333, 0.2154], ["Ga", 0.3333, 0.6667, 0.2154], ["Ga", 0.3333, 0.1667, 0.2154], ["Ga", 0.5, 0.5, 0.2154], ["Ga", 0.6667, 0.8333, 0.2154], ["Ga", 0.5, 0.0, 0.2154], ["Ga", 0.6667, 0.3333, 0.2154], ["Ga", 0.8333, 0.6667, 0.2154], ["Ga", 0.8333, 0.1667, 0.2154], ["N", 0.1667, 0.6667, 0.2287], ["N", 0.3333, 1.0, 0.2287], ["N", 0.1667, 0.1667, 0.2287], ["N", 0.3333, 0.5, 0.2287], ["N", 0.5, 0.8333, 0.2287], ["N", 0.5, 0.3333, 0.2287], ["N", 0.6667, 0.6667, 0.2287], ["N", 0.8333, 1.0, 0.2287], ["N", 0.6667, 0.1667, 0.2287], ["N", 0.8333, 0.5, 0.2287], ["N", 0.0, 0.8333, 0.2287], ["N", 1.0, 0.3333, 0.2287], ["H", 0.3333, 1.0, 0.2498], ["H", 0.1667, 0.1667, 0.2498], ["H", 0.3333, 0.5, 0.2498], ["H", 0.5, 0.8333, 0.2498], ["H", 0.6667, 0.6667, 0.2498], ["H", 0.6667, 0.1667, 0.2498], ["H", 0.8333, 0.5, 0.2498], ["H", 0.0, 0.8333, 0.2498], ["H", 1.0, 0.3333, 0.2498], ["O", 0.5143, 0.0298, 0.8962], ["Si", 0.1756, 0.1098, 0.8031], ["N", 0.7485, 0.3858, 0.8344], ["O", 0.0076, 0.0366, 0.6216], ["O", 0.7172, 0.6714, 0.6635], ["O", 0.7816, 0.1717, 0.6196], ["Si", 0.3367, 0.6039, 0.7395], ["Si", 0.4398, 0.112, 0.7188], ["O", 0.8657, 0.4089, 0.7471], ["O", 0.8362, 0.7121, 0.9665], ["O", 0.4206, 0.6606, 0.8652], ["O", 0.412, 0.1165, 0.752], ["O", 0.4305, 0.9598, 0.7111], ["O", 0.5601, 0.5068, 0.6188], ["Si", 0.3378, 0.0589, 0.8485], ["O", 0.3023, 0.7281, 0.9619], ["Si", 0.7946, 0.3124, 0.6322], ["Y", 0.4653, 0.8671, 0.9307], ["O", 0.4362, 0.6376, 0.9171], ["O", 0.5536, 0.8544, 0.8283], ["O", 0.8801, 0.6357, 0.7037], ["Si", 0.8046, 0.641, 0.9028], ["Si", 0.2645, 0.7142, 0.7903], ["O", 0.6617, 0.3315, 0.6209], ["N", 0.5424, 0.6658, 0.9691], ["O", 0.9802, 0.1944, 0.6623], ["O", 0.5088, 0.3836, 0.7485], ["O", 0.3556, 0.9281, 0.835], ["O", 0.4443, 0.2175, 0.9081], ["O", 0.2192, 0.0783, 0.8327], ["O", 0.9527, 0.2821, 0.7121], ["O", 0.1001, 0.7905, 0.962], ["O", 0.7838, 0.6651, 0.8709], ["N", 0.2912, 0.6478, 0.8198], ["Si", 0.0234, 0.7981, 0.7854], ["O", 0.3018, 0.2295, 0.785], ["Si", 0.9968, 0.5117, 0.6537], ["O", 0.1944, 0.8238, 0.6178], ["O", 0.9656, 0.3414, 0.8193], ["O", 0.3115, 0.6363, 0.6185], ["Si", 0.7101, 0.1962, 0.9522], ["O", 0.5828, 0.2422, 0.7098], ["Si", 0.9711, 0.8237, 0.9496], ["O", 0.008, 0.6587, 0.6587], ["Y", 0.6644, 0.9283, 0.7316], ["O", 0.5114, 0.3544, 0.6648], ["O", 0.8277, 0.6762, 0.6169], ["O", 0.8998, 0.7299, 0.8071], ["Si", 0.6719, 0.7082, 0.6924], ["O", 0.6062, 0.1045, 0.812], ["O", 0.6708, 0.6326, 0.9195], ["O", 0.6589, 0.3005, 0.9635], ["O", 0.9434, 0.7754, 0.9173], ["N", 0.6554, 0.7984, 0.6216], ["Si", 0.8795, 0.225, 0.6822], ["O", 0.5607, 0.2984, 0.7935], ["O", 0.0727, 0.1757, 0.8089], ["Si", 0.3786, 0.0435, 0.9049], ["Si", 0.4872, 0.9421, 0.8148], ["Si", 0.6024, 0.2466, 0.8221], ["O", 0.8131, 0.497, 0.9053], ["O", 0.6868, 0.6165, 0.7544], ["Si", 0.3039, 0.6172, 0.6513], ["O", 0.7559, 0.2308, 0.9202], ["O", 0.3828, 0.4116, 0.888], ["Si", 0.0123, 0.2682, 0.798], ["Si", 0.3511, 0.5406, 0.8894], ["O", 0.7928, 0.8991, 0.7619], ["Si", 0.0804, 0.1762, 0.6403], ["Si", 0.4531, 0.6812, 0.8306], ["Y", 0.6167, 0.9285, 0.652], ["O", 0.0344, 0.5255, 0.9597], ["O", 0.3239, 0.6834, 0.7125], ["Si", 0.8139, 0.7794, 0.7488], ["O", 0.535, 0.6031, 0.8219], ["Si", 0.1485, 0.6827, 0.9481], ["O", 0.3887, 0.2274, 0.6167], ["Si", 0.2071, 0.0391, 0.6761], ["Si", 0.4426, 0.2532, 0.7701], ["Si", 0.5175, 0.541, 0.7417], ["Y", 0.9767, 0.4288, 0.9124], ["Si", 0.1598, 0.1531, 0.9515], ["O", 0.1926, 0.1689, 0.663], ["N", 0.8559, 0.3543, 0.6652], ["O", 0.1398, 0.5179, 0.6607], ["O", 0.9985, 0.2799, 0.7661], ["Y", 0.6637, 0.2768, 0.8841], ["O", 0.2428, 0.6153, 0.7636], ["O", 0.3017, 0.1131, 0.7038], ["O", 0.2694, 0.9911, 0.8787], ["N", 0.3528, 0.7923, 0.6625], ["Y", 0.216, 0.6935, 0.8617], ["O", 0.3824, 0.5439, 0.6644], ["Si", 0.6953, 0.6762, 0.6306], ["O", 0.4437, 0.4227, 0.9394], ["O", 0.1335, 0.7428, 0.7894], ["Y", 0.7283, 0.4514, 0.7254], ["O", 0.1578, 0.3135, 0.6211], ["O", 0.7432, 0.1297, 0.7466], ["O", 0.7899, 0.8076, 0.7152], ["O", 0.9412, 0.4598, 0.6199], ["O", 0.4756, 0.975, 0.6214], ["O", 0.1383, 0.2787, 0.9636], ["O", 0.8826, 0.3229, 0.8721], ["O", 0.302, 0.1617, 0.9632], ["Y", 0.3592, 0.3783, 0.6902], ["O", 0.5088, 0.6941, 0.7476], ["O", 0.1629, 0.7821, 0.7026], ["Si", 0.3242, 0.8945, 0.6382], ["O", 0.8495, 0.2118, 0.9659], ["Si", 0.3671, 0.3098, 0.9145], ["N", 0.3385, 0.457, 0.7328], ["O", 0.3087, 0.0056, 0.6576], ["O", 0.2028, 0.1974, 0.9187], ["O", 0.3196, 0.9428, 0.9308], ["O", 0.4098, 0.8695, 0.7855], ["Si", 0.8823, 0.2758, 0.743], ["Si", 0.9054, 0.409, 0.8434], ["Si", 0.3169, 0.8074, 0.6975], ["O", 0.1892, 0.4953, 0.8879], ["O", 0.5986, 0.801, 0.688], ["O", 0.0163, 0.5705, 0.8486], ["O", 0.1051, 0.9686, 0.7861], ["O", 0.9553, 0.7729, 0.7541], ["N", 0.0204, 0.9904, 0.9588], ["N", 0.4918, 0.2033, 0.8489], ["Si", 0.5197, 0.3488, 0.6327], ["O", 0.0519, 0.9034, 0.6796], ["O", 0.578, 0.555, 0.7077], ["Y", 0.7258, 0.5937, 0.8305], ["Si", 0.5353, 0.5948, 0.9378], ["Si", 0.0154, 0.7422, 0.6876], ["O", 0.1444, 0.667, 0.9151], ["O", 0.734, 0.0812, 0.6842], ["O", 0.5826, 0.0305, 0.9609]]}, "definitions": "The barrier for holes is the channel's valence edge less the insulator's, and that for electrons is the insulator's conduction edge less the channel's. By our own rule, the glass's valence edge passes over one filled level for every 20 anions, which in oxides usually puts it 0.2 to 0.7 eV under the highest, and with nitrogen can put it further. Its conduction edge passes over up to as many empty levels that are spread over fewer than ten atoms.", "run_times": ["r²SCAN and HSE06 on the channel's crystal (4 atoms): 11 s on 16 vCPUs (Intel Xeon).", "melt, quench and vibrations of the glass with PET-MAD, 6 runs (112 atoms): 1,981 to 2,638 s each on 4 vCPUs (AMD EPYC).", "r²SCAN relaxation of the glass in the DFT code, 6 runs (112 atoms): 280 to 476 s each on 16 vCPUs (Intel Xeon).", "levels of the glass in the DFT code, once with HSE06 and twice with dielectric-dependent PBE0, 6 runs (112 atoms): 243 to 401 s each on 16 vCPUs (Intel Xeon).", "melt and quench of the insulator on the channel with PET-MAD, 10 runs (303 atoms): 798 to 1,697 s each on 16 vCPUs (AMD EPYC, Intel Xeon).", "r²SCAN relaxation of the stack in the DFT code, 10 runs (393 atoms): 479 to 1,305 s each on 16 vCPUs (Intel Xeon)."]}